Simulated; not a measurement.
{"material": "amorphous Hf₂Si₂O₅N₂", "defect": "Ni in place of Si", "method": "These results are calculated by density functional theory, in the hybrid HSE06 unless a key names another functional. The film is modelled by 6 periodic cells, with no surface, which were chosen from 12 for a low energy, a wide gap and few dangling bonds. First the learned potential PET-MAD-S 1.6 quenched them from the melt at about 70 K/ps, with springs to keep hot anions from pairing. r²SCAN then aged each by keeping whichever of over 100 local disturbances lowered it, and r²SCAN+rVV10 relaxed it to zero stress. Plain r²SCAN then relaxed its atoms once more. Each site is a random Si atom of a cell. The film only relaxes about the defect, and isn't melted or annealed with it, so an impurity that was there during growth may be bonded otherwise. Our plane-wave PAW DFT code relaxed each charge at fixed volume and spin, first in r²SCAN (500 eV) from distorted starts and from the neighbouring charges' structures, and then in HSE06 (450 eV) from the best of those, and at some sites also from the bond that two holes make in the cell with nothing added, at Γ. Spin–orbit coupling and zero-point motion are left out. Charged cells have Kumagai and Oba's correction, and vertical levels that of Gake et al., both in our own code, with the film's dielectric constants from perturbation theory in r²SCAN, at Γ in one to three of its cells. A carrier that is trapped away from the defect gets a point charge of its own, even in a neutral cell. Where such a neutral has one pair and no spin, the defect's point charge is shifted by the dipole of the ions' moves. With a distant carrier the correction is rough, and can be off by more than the error stated below.", "known_error": "In our tests, mostly on vacancies, H and main-group guests in oxides and nitrides, a site's thermodynamic level in HSE06 moved by 0.05 eV in VASP at the same structures (root mean square), by 0.2 in a cell four times as large, and by 0.2 with 60% more starts, which moved a mean of six sites by 0.1. Most hardly moved, and a few by 1 eV or more. Those starts moved HSE06's vertical levels by 0.4 eV, and formation energies in both HSE06 and r²SCAN by 0.2, apart from two sites in Si₃N₄. Where we compared them, HSE06's gaps of such cells lay from about 1.5 eV under measured ones (SiO₂ and AlN) to about 1 over (Nb₂O₅), so whether a level near an edge is in a real film's gap isn't settled.", "check_against_measurements": "We found no measured level of an identified defect in an amorphous nitride. In HSE06, eleven vertical levels in amorphous oxides were 0.9 eV from measured absorption, photoemission and detrapping energies (root mean square), which misses our bar of 0.6, though an absorption also has the attraction that these leave out. The error in a change was 1.2 eV, against 2.1 for predicting none. HSE06's thermodynamic levels in two silicate glasses failed against redox potentials in melts: under 80% of pairs were in order, and changes were worse than predicting none. A melt compensates each charge and these cells don't, and the errors follow the defect's charge, by about 1 eV for each unit.", "definitions": "A level is the Fermi level at which two relaxed charges are equal in energy, whatever barrier lies between them. A vertical level keeps the atoms of its first charge, and has no attraction between electron and hole. Each method's edges are its own highest filled and lowest empty levels of the same cell with nothing added. They can be tail states, and they and the film's own traps can lie on the miscoordinated atoms that a fast quench leaves. U is the level at which a charge gains an electron less that at which it loses one. It is given only at sites where every carrier is on or beside the defect, and the spin on the Ni changes in both steps with no bond between anions made or broken, so its mean needn't be the difference of the mean levels. A carrier counts as spread if under about half of it lies in a sphere of 15 atoms' volume. So small a cell can't hold a shallow, hydrogen-like state. A state with no unpaired electron is spin-restricted. Some vertical levels' final states were also tried with two unpaired electrons, of parallel or opposed spins, and the lowest that is on or beside the defect counts. Each method has its own state of each charge, which is the lowest that it found before any correction, except that one with a spread carrier has to be 0.7 eV lower to count, and one with a carrier trapped elsewhere 0.5 eV. Charges that weren't tried can be lower, as the film itself can trap further carriers. A bond is any contact within 0.45 Å of the covalent radii's sum that no third atom bridges at over 80°. But two cations, or two anions, that have two N or O neighbours in common count as bonded only if they share a filled orbital near the gap. Formation energies have the Fermi level at the method's own valence edge, and exchange atoms with fcc Ni and Si. They leave out what the glass itself gained, where undoing the defect shows a gain. If the Ni held all the change, its formal valence would be the charge plus 4. An atom's spin or share is that in its Voronoi cell. Where a state lists contacts between the film's cations, two that have an N or O neighbour in common appear only if they share a filled orbital near the gap. A real bond can be missing from that list.", "charges_tried": ["+1", "0", "−1", "−2", "−3"], "site": "6 of 6", "place_angstrom": [9.38, 7.33, 10.55], "bonds_of_the_Si_that_was_there_in_r2scan": "O at 1.67, N at 1.75, O at 1.76, N at 1.79, O at 1.96 Å", "the_host_cells_atoms_by_number_of_bonds_in_r2scan": {"Hf": {"5": 5, "6": 11, "7": 4}, "N": {"3": 12, "4": 8}, "O": {"2": 18, "3": 31, "4": 1}, "Si": {"4": 18, "5": 2}}, "structure_before_relaxing_made_from_the_r2scan_host": {"lattice_angstrom": [[11.024, -0.077, -0.093], [-0.079, 11.324, 0.432], [-0.09, 0.417, 10.899]], "positions_angstrom": {"Hf1": [6.09, 1.53, 8.98], "Hf2": [8.43, 10.49, 3.09], "Hf3": [1.58, 3.59, 2.9], "Hf4": [5.06, 10.51, 1.46], "Hf5": [4.3, 9.34, 9.01], "Hf6": [10.62, 0.95, 1.78], "Hf7": [9.83, 2.17, 5.11], "Hf8": [8.04, 10.81, 10.85], "Hf9": [10.64, 4.67, 10.72], "Hf10": [9.04, 4.27, 2.69], "Hf11": [8.97, 3.08, 8.25], "Hf12": [4.2, 6.08, 1.06], "Hf13": [1.22, 7.35, 8.74], "Hf14": [5.39, 2.86, 1.69], "Hf15": [4.66, 0.62, 5.71], "Hf16": [7.58, 7.58, 1.77], "Hf17": [5.88, 6.02, 4.32], "Hf18": [6.83, 9.03, 6.54], "Hf19": [0.62, 0.16, 7.28], "Hf20": [3.32, 4.26, 9.53], "N21": [4.47, 4.18, 0.36], "N22": [9.35, 8.42, 0.52], "N23": [6.38, 4.64, 5.89], "N24": [2.34, 3.89, 4.8], "N25": [6.11, 8.58, 8.34], "N26": [2.77, 8.55, 7.94], "N27": [10.35, 4.59, 8.78], "N28": [3.22, 1.87, 6.71], "N29": [10.28, 10.21, 2.36], "N30": [0.1, 7.03, 10.56], "N31": [4.55, 11.36, 8.29], "N32": [3.53, 11.46, 4.35], "N33": [8.59, 0.63, 0.89], "N34": [2.95, 11.33, 1.57], "N35": [6.99, 7.4, 5.27], "N36": [7.08, 9.57, 1.71], "N37": [0.62, 6.29, 7.1], "N38": [1.99, 0.59, 9.16], "N39": [8.11, 6.02, 3.23], "N40": [8.09, 1.12, 8.86], "O41": [8.86, 3.36, 10.31], "O42": [8.59, 8.53, 3.56], "O43": [5.82, 3.94, 3.45], "O44": [9.76, 11.42, 6.86], "O45": [5.31, 10.02, 5.45], "O46": [4.89, 7.45, 10.23], "O47": [0.99, 9.53, 0.45], "O48": [0.25, 1.16, 10.98], "O49": [2.34, 5.95, 9.48], "O50": [0.98, 5.07, 1.56], "O51": [7.14, -0.26, 6.49], "O52": [7.63, 3.17, 1.69], "O53": [4.08, 6.22, 5.09], "O54": [8.42, 1.95, 6.56], "O55": [4.57, 9.25, 2.95], "O56": [1.57, 3.82, 7.44], "O57": [10.68, 3.61, 3.78], "O58": [8.69, 10.21, 8.87], "O59": [9.91, 6.76, 5.06], "O60": [10.83, 1.75, 8.39], "O61": [9.41, 0.84, 3.57], "O62": [9.27, 7.57, 8.9], "O63": [6.63, 5.94, 8.47], "O64": [1.45, 6.4, 4.51], "O65": [0.75, 8.58, 5.9], "O66": [3.11, 8.83, 5.13], "O67": [4.48, 4.62, 7.97], "O68": [5.93, 1.95, 5.16], "O69": [1.47, 3.31, 10.19], "O70": [11.08, 9.4, 8.26], "O71": [7.42, 7.37, 10.6], "O72": [0.76, 1.85, 5.85], "O73": [6.83, 3.38, 8.17], "O74": [10.47, 2.99, 1.45], "O75": [3.44, 2.48, 2.37], "O76": [6.36, 2.54, 10.73], "O77": [8.83, 8.86, 6.69], "O78": [1.34, 1.47, 2.88], "O79": [6.04, 11.15, 10.55], "O80": [9.16, 5.91, 11.56], "O81": [8.17, 3.26, 4.29], "O82": [3.55, 10.05, 10.79], "O83": [10.08, 3.82, 6.45], "O84": [5.72, 6.71, 2.21], "O85": [4.07, 2.23, 9.29], "O86": [0.35, 7.68, 2.18], "O87": [5.6, 0.86, 1.91], "O88": [3.16, 5.25, 2.84], "O89": [2.58, 7.16, 0.89], "O90": [2.0, 10.73, 6.64], "Si91": [8.4, 0.37, 7.3], "Si92": [3.4, 1.16, 8.24], "Si93": [4.08, 9.84, 4.34], "Si94": [0.16, 4.71, 7.44], "Si95": [0.42, 7.02, 5.6], "Si96": [2.19, 9.13, 6.43], "Si97": [6.04, 4.7, 7.55], "Si98": [2.03, 2.91, 6.14], "Si99": [2.28, 10.51, 0.27], "Si100": [2.82, 5.51, 4.44], "Si101": [0.88, 1.87, 9.71], "Si102": [1.08, 6.67, 1.13], "Si103": [9.5, 8.98, 8.13], "Si104": [6.31, 7.25, 9.37], "Si105": [10.78, 8.97, 1.37], "Si106": [2.92, 0.9, 2.57], "Si107": [7.98, 2.14, 0.44], "Si108": [8.48, 7.16, 4.46], "Si109": [6.6, 3.36, 4.82], "Ni110": [9.38, 7.33, 10.55]}}, "gap_in_hse06_ev": 4.27, "gap_in_r2scan_ev": 3.34, "levels": [{"charges": "+1/0", "above_valence_edge_in_hse06_ev": 1.29, "below_conduction_edge_in_hse06_ev": 2.99, "above_valence_edge_in_r2scan_ev": 0.18, "notes_on_hse06": ["Here a carrier lies mainly on the film's atoms beyond the defect's first neighbours at charge +1, in a trap that the film has anyway or that the defect made."]}, {"charges": "0/−1", "above_valence_edge_in_hse06_ev": 0.9, "below_conduction_edge_in_hse06_ev": 3.37, "above_valence_edge_in_r2scan_ev": 0.72}, {"charges": "−1/−2", "above_valence_edge_in_hse06_ev": 1.88, "below_conduction_edge_in_hse06_ev": 2.4, "above_valence_edge_in_r2scan_ev": 1.68}, {"charges": "−2/−3", "above_valence_edge_in_hse06_ev": 4.06, "below_conduction_edge_in_hse06_ev": 0.21, "above_valence_edge_in_r2scan_ev": 3.27}, {"charges": "+1/−1", "above_valence_edge_in_hse06_ev": 1.09, "below_conduction_edge_in_hse06_ev": 3.18, "above_valence_edge_in_r2scan_ev": 0.45, "notes_on_hse06": ["Here a carrier lies mainly on the film's atoms beyond the defect's first neighbours at charge +1, in a trap that the film has anyway or that the defect made."]}], "vertical_levels": [{"from_charge": "0", "to_charge": "−1", "above_valence_edge_in_hse06_ev": 1.92, "below_conduction_edge_in_hse06_ev": 2.35}, {"from_charge": "−1", "to_charge": "0", "above_valence_edge_in_hse06_ev": 0.11, "below_conduction_edge_in_hse06_ev": 4.16}, {"from_charge": "−1", "to_charge": "−2", "above_valence_edge_in_hse06_ev": 2.94, "below_conduction_edge_in_hse06_ev": 1.33}, {"from_charge": "−2", "to_charge": "−1", "above_valence_edge_in_hse06_ev": 0.97, "below_conduction_edge_in_hse06_ev": 3.3}, {"from_charge": "−3", "to_charge": "−2", "above_valence_edge_in_hse06_ev": 2.67, "below_conduction_edge_in_hse06_ev": 1.61}], "u_by_charge_in_hse06_ev": {"−1": 0.98, "−2": 2.18}, "states_in_hse06": [{"charge": "+1", "unpaired_electrons": 1, "carriers": "some trapped elsewhere in the film", "lowest_of_the_charges_tried_at_fermi_levels": "below 1.09 eV", "formation_energy_in_r2scan_ev": 5.0, "correction_included_in_hse06_ev": 0.29, "bonds_of_the_added_Ni": "N at 1.82, O at 1.85, O at 1.98, N at 1.99, O at 2.01 Å", "new_bonds_between_anions": ["N23–N35 at 1.52 Å"], "atoms_with_most_spin": [{"atom": "Ni110", "spin": 0.96}, {"atom": "N30", "spin": -0.16, "from_the_added_atom_angstrom": 1.8, "bonds": "Si at 1.71, Ni at 1.82, Hf at 2.19, Hf at 2.26 Å"}, {"atom": "N22", "spin": 0.12, "from_the_added_atom_angstrom": 2.0, "bonds": "Si at 1.70, Ni at 1.99, Hf at 2.19, Hf at 2.32 Å"}], "trapped_pairs": [{"what": "two holes, in a new bond", "mainly_on": [{"atom": "N23", "from_the_added_atom_angstrom": 5.8, "bonds": "N at 1.52, Si at 1.79, Si at 1.80, Hf at 2.43 Å"}, {"atom": "N35", "from_the_added_atom_angstrom": 5.5, "bonds": "N at 1.52, Si at 1.76, Hf at 2.19, Hf at 2.76 Å"}]}], "other_minima": [{"uncorrected_energy_over_this_in_hse06_ev": 0.63, "unpaired_electrons": 1}, {"uncorrected_energy_over_this_in_hse06_ev": 0.94, "unpaired_electrons": 1, "carriers": "on or beside the defect"}, {"uncorrected_energy_over_this_in_hse06_ev": 0.98, "unpaired_electrons": 3}, {"uncorrected_energy_over_this_in_hse06_ev": 1.09, "unpaired_electrons": 3}], "unpaired_electrons_tried_in_either_method": [1, 3, 5], "starts": {"HSE06": 7, "r²SCAN": 21}, "largest_force_ev_per_angstrom": 0.041, "relaxed_positions_of_atoms_that_moved_over_0.15_angstrom": {"Hf2": [8.33, 10.36, 3.21], "Hf3": [1.37, 3.42, 2.93], "Hf6": [10.56, 0.78, 1.82], "Hf12": [4.16, 6.11, 0.87], "Hf13": [1.07, 7.36, 8.7], "Hf15": [4.59, 0.76, 5.72], "Hf16": [7.67, 7.48, 1.5], "Hf17": [5.55, 6.02, 3.89], "Hf18": [6.93, 9.09, 6.44], "Hf19": [0.76, 0.31, 7.18], "N23": [6.56, 5.06, 5.88], "N25": [6.08, 8.62, 8.19], "N28": [3.05, 1.84, 6.76], "N29": [10.16, 10.02, 2.54], "N30": [0.18, 6.84, 10.63], "N35": [6.93, 6.49, 5.53], "N39": [8.07, 6.15, 3.11], "O42": [7.86, 8.59, 4.37], "O46": [4.87, 7.52, 10.1], "O50": [1.18, 5.0, 1.66], "O53": [4.08, 6.13, 5.25], "O55": [4.7, 9.28, 3.04], "O62": [9.9, 7.65, 8.72], "O68": [5.79, 2.33, 5.47], "O70": [11.21, 9.67, 8.15], "O71": [7.43, 7.38, 10.42], "O72": [0.72, 1.95, 5.72], "O74": [10.6, 2.87, 1.53], "O80": [9.27, 5.69, 11.77], "O84": [5.72, 6.76, 1.95], "O88": [3.57, 5.57, 2.93], "Si103": [9.68, 9.11, 8.08], "Si104": [6.29, 7.34, 9.25], "Si108": [8.33, 6.97, 4.57], "Si109": [6.62, 3.58, 4.87], "Ni110": [9.42, 7.13, 10.43]}}, {"charge": "0", "unpaired_electrons": 0, "carriers": "on or beside the defect", "formation_energy_in_r2scan_ev": 5.18, "bonds_of_the_added_Ni": "O at 1.79, N at 1.80, N at 1.89, O at 1.89, O at 1.99 Å", "other_minima": [{"uncorrected_energy_over_this_in_hse06_ev": 0.11, "unpaired_electrons": 2, "carriers": "some trapped elsewhere in the film"}, {"uncorrected_energy_over_this_in_hse06_ev": 0.17, "unpaired_electrons": 2}, {"uncorrected_energy_over_this_in_hse06_ev": 0.19, "unpaired_electrons": 2, "carriers": "some trapped elsewhere in the film"}, {"uncorrected_energy_over_this_in_hse06_ev": 0.95, "unpaired_electrons": 0, "carriers": "some trapped elsewhere in the film"}], "unpaired_electrons_tried_in_either_method": [0, 2, 4], "starts": {"HSE06": 6, "r²SCAN": 24}, "largest_force_ev_per_angstrom": 0.035, "relaxed_positions_of_atoms_that_moved_over_0.15_angstrom": {"Hf15": [4.47, 0.62, 5.73], "Hf19": [0.76, 0.32, 7.2], "N28": [3.04, 1.84, 6.8], "O62": [9.74, 7.73, 8.81], "O68": [5.79, 1.96, 5.27], "O70": [11.2, 9.65, 8.14], "O80": [9.23, 5.84, 11.8], "Si103": [9.65, 9.16, 8.06], "Ni110": [9.39, 7.17, 10.47]}}, {"charge": "−1", "unpaired_electrons": 1, "carriers": "on or beside the defect", "lowest_of_the_charges_tried_at_fermi_levels": "above 1.09 eV and below 1.88 eV", "formation_energy_in_r2scan_ev": 5.9, "correction_included_in_hse06_ev": 0.08, "bonds_of_the_added_Ni": "N at 1.83, O at 1.92, N at 1.94, O at 1.96, O at 2.08 Å", "atoms_with_most_spin": [{"atom": "Ni110", "spin": 1.04}, {"atom": "N30", "spin": -0.16, "from_the_added_atom_angstrom": 1.8, "bonds": "Si at 1.72, Ni at 1.83, Hf at 2.15, Hf at 2.31 Å"}], "other_minima": [{"uncorrected_energy_over_this_in_hse06_ev": 0.58, "unpaired_electrons": 3}], "unpaired_electrons_tried_in_either_method": [1, 3], "starts": {"HSE06": 2, "r²SCAN": 16}, "largest_force_ev_per_angstrom": 0.033, "relaxed_positions_of_atoms_that_moved_over_0.15_angstrom": {"Hf13": [1.03, 7.38, 8.7], "Hf19": [0.74, 0.34, 7.2], "N28": [3.07, 1.84, 6.77], "O44": [9.79, 11.57, 6.86], "O62": [9.8, 7.68, 8.59], "O68": [5.79, 1.98, 5.24], "O70": [11.16, 9.71, 8.13], "O77": [8.85, 9.02, 6.56], "O80": [9.18, 5.74, 11.81], "Si103": [9.64, 9.14, 7.96]}}, {"charge": "−2", "unpaired_electrons": 2, "carriers": "on or beside the defect", "lowest_of_the_charges_tried_at_fermi_levels": "above 1.88 eV and below 4.06 eV", "formation_energy_in_r2scan_ev": 7.58, "correction_included_in_hse06_ev": 0.41, "bonds_of_the_added_Ni": "O at 1.96, N at 1.96, N at 2.02, O at 2.05, O at 2.20 Å", "atoms_with_most_spin": [{"atom": "Ni110", "spin": 1.67}], "other_minima": [{"uncorrected_energy_over_this_in_hse06_ev": 0.61, "unpaired_electrons": 0}], "unpaired_electrons_tried_in_either_method": [0, 2], "starts": {"HSE06": 2, "r²SCAN": 16}, "largest_force_ev_per_angstrom": 0.01, "relaxed_positions_of_atoms_that_moved_over_0.15_angstrom": {"Hf13": [1.05, 7.33, 8.71], "Hf16": [7.72, 7.54, 1.68], "Hf19": [0.73, 0.37, 7.21], "N22": [9.33, 8.62, 0.52], "N29": [10.44, 10.21, 2.47], "N30": [0.21, 6.9, 10.58], "O42": [8.68, 8.46, 3.45], "O44": [9.78, 11.61, 6.85], "O62": [9.84, 7.69, 8.49], "O68": [5.79, 2.0, 5.23], "O70": [11.14, 9.78, 8.13], "O74": [10.62, 2.96, 1.48], "O77": [8.86, 9.08, 6.5], "O80": [9.14, 5.73, 11.85], "Si103": [9.64, 9.16, 7.9], "Ni110": [9.35, 7.33, 10.35]}}, {"charge": "−3", "unpaired_electrons": 1, "carriers": "on or beside the defect", "lowest_of_the_charges_tried_at_fermi_levels": "above 4.06 eV", "formation_energy_in_r2scan_ev": 10.85, "correction_included_in_hse06_ev": 1.04, "bonds_of_the_added_Ni": "N at 1.96, O at 2.01, O at 2.04, O at 2.08 Å", "atoms_with_most_spin": [{"atom": "Ni110", "spin": 0.94}], "other_minima": [{"uncorrected_energy_over_this_in_hse06_ev": 0.02, "unpaired_electrons": 3, "carriers": "some trapped elsewhere in the film"}], "unpaired_electrons_tried_in_either_method": [1, 3], "starts": {"HSE06": 3, "r²SCAN": 16}, "largest_force_ev_per_angstrom": 0.034, "relaxed_positions_of_atoms_that_moved_over_0.15_angstrom": {"Hf2": [8.64, 10.29, 2.82], "Hf9": [10.51, 4.84, 10.8], "Hf13": [1.0, 7.31, 8.72], "Hf16": [7.78, 7.48, 1.66], "Hf19": [0.69, 0.33, 7.24], "N22": [9.31, 8.95, 0.85], "N29": [10.7, 10.28, 2.6], "N33": [8.67, 0.52, 0.82], "N36": [6.97, 9.44, 1.68], "N37": [0.71, 6.13, 7.03], "O42": [8.71, 8.42, 3.51], "O52": [7.66, 2.99, 1.75], "O58": [8.61, 10.14, 8.76], "O62": [9.83, 7.63, 8.48], "O65": [0.69, 8.49, 6.03], "O70": [11.09, 9.76, 8.17], "O71": [7.32, 7.47, 10.53], "O77": [8.84, 9.05, 6.52], "O80": [9.05, 5.76, 11.92], "Si103": [9.61, 9.1, 7.94], "Si105": [10.91, 9.1, 1.43], "Ni110": [9.3, 7.17, 10.4]}}]}